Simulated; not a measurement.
{"material": "Ni on β-Ga₂O₃(-201)", "family": "contacts to zinc oxide and gallium oxide", "design": {"semiconductor": "beta-Ga2O3", "face": "(-201)", "contact": "Ni"}, "name": "Ni on β-Ga₂O₃(-201)", "semiconductor": "beta-Ga2O3", "semiconductor_face": "(-201)", "contact": "Ni", "contact_structure": "fcc", "contact_space_group": "Fm-3m", "spin": "collinear, started from parallel moments", "terminating_element": null, "segregated_element": null, "method": "Periodic cells of alternating semiconductor and contact, each with two interfaces and its own orientation of the contact, which takes the strain. The learned potential PET-MAD chose each cell's endings and arrangement. The DFT code then relaxed all but the semiconductor's middle in r²SCAN (PAW, 480 eV). A barrier joins r²SCAN's Fermi level to the bulk's HSE06 band edges through the electrostatic potential in that middle. It and the interface energy are means of the cell's two interfaces. The interface energy is against the bulk semiconductor and the strained contact, whose strain energy is r²SCAN's, at the chemical potentials given, which are in the middle of any range that is left free, and against the pure element for any added atoms. What any stress in that crystal adds to their difference is taken out. The comparison with measurements doesn't test that strain energy. The interface energy with no reservoir has each cell at the potentials that favour it least, of those that the two crystals allow. A relaxation has settled once its forces are under 0.12 eV/Å and the next step promises under 0.03 eV, or once they are under 0.35 eV/Å and two steps have gained under 0.03 eV.", "check_against_measurements": {"summary": "This method failed its comparison with measurements on such contacts. Against published electron barriers of 28 contacts on ZnO and β-Ga₂O₃, it was 0.57 eV off (root mean square), and 0.28 eV too low on average. The difference between two contacts was 0.75 eV off, which is worse than the 0.25 eV of predicting none, as it makes barriers vary with the metal far more than measured ones do. Compounds and interface energies are unchecked. That comparison came before the search was made to favour stoichiometric faces, and a rerun of most of its cases was still worse than predicting none. The calculated gaps of ZnO and β-Ga₂O₃ are only 2.50 and 4.19 eV, against a measured 3.35 (as quoted in Allen's thesis, University of Canterbury, 2008) and 4.88 (as quoted by Mock et al., Physical Review B 96, 245205, 2017), so hole barriers are probably too low. So these values are this method's, and aren't known to be a real contact's.", "properties": {}}, "notes": ["every interface is clean and at 0 K; the search lets the outer 3 to 4 Å of each crystal mix, which for a reactive metal can take up most or all of the contact, as that may be only 11 Å thick", "the search is short and can miss the lowest arrangement, and the barriers have no image lowering or band bending", "the k-mesh is shifted to leave out the zone's centre, so states at a band's very edge aren't sampled; a negative barrier means that the Fermi level lies in the band, and its size is rough", "in choosing the cells, any more or less O than a stoichiometric face has was priced at whichever end of the semiconductor's range of chemical potentials favours it least"], "caution": "Some of these results are doubtful; see the notes after them.", "electron_barrier_eV": 0.89, "hole_barrier_eV": 3.3, "hse06_band_gap_eV": 4.19, "interface_energy_J_per_m2": 1.87, "interface_energy_with_no_reservoir_J_per_m2": 1.87, "values_are": "means over the cells", "cells_without_a_result": 0, "barrier_standard_error_eV": 0.14, "barrier_standard_error_is": "from the 0.27 eV by which such a contact's cells usually scatter", "chemical_potentials_against_the_elements_eV": {"Ga": -2.61, "O": -1.74, "Ni": 0.0}, "cells": [{"contact_face": "(111)", "contact_strains_percent": [2.8, -4.0], "area_angstrom2": 67.2, "formula": "Ga60Ni78O90", "electron_barrier_eV": 0.82, "hole_barrier_eV": 3.37, "interface_energy_J_per_m2": 1.95, "rough_electron_barriers_at_the_semiconductors_upper_and_lower_faces_from_the_field_in_its_middle_eV": null, "k_mesh": [4, 4, 1], "largest_force_eV_per_angstrom": 0.112, "relaxation_settled": true, "thickest_mixed_layer_angstrom": 0.0, "contact_atoms": 78, "contact_atoms_over_3.6_angstrom_from_the_semiconductors": 47, "structure_from_the_learned_potential": {"lattice_angstrom": [[4.557, 7.369, 0.0], [-4.557, 7.369, 0.0], [-2.521, -1.547, 35.893]], "species": ["Ni", "Ni", "Ni", "Ni", "Ni", "Ni", "Ni", "Ni", "Ni", "Ni", "Ni", "Ni", "Ni", "Ni", "Ni", "Ni", "Ni", "Ni", "Ni", "Ni", "Ga", "Ga", "Ga", "O", "O", "O", "O", "O", "O", "O", "O", "O", "Ga", "Ga", "Ga", "Ga", "Ga", "Ga", "O", "O", "O", "O", "O", "O", "O", "O", "O", "Ga", "Ga", "Ga", "Ga", "Ga", "Ga", "O", "O", "O", "O", "O", "O", "O", "O", "O", "Ga", "Ga", "Ga", "Ga", "Ga", "Ga", "O", "O", "O", "O", "O", "O", "O", "O", "O", "Ga", "Ga", "Ga", "Ga", "Ga", "Ga", "O", "O", "O", "O", "O", "O", "O", "O", "O", "Ga", "Ga", "Ga", "Ga", "Ga", "Ga", "O", "O", "O", "O", "O", "O", "O", "O", "O", "Ga", "Ga", "Ga", "Ga", "Ga", "Ga", "O", "O", "O", "O", "O", "O", "O", "O", "O", "Ga", "Ga", "Ga", "Ga", "Ga", "Ga", "O", "O", "O", "O", "O", "O", "O", "O", "O", "Ga", "Ga", "Ga", "Ga", "Ga", "Ga", "O", "O", "O", "O", "O", "O", "O", "O", "O", "Ga", "Ga", "Ga", "Ga", "Ga", "Ga", "O", "O", "O", "O", "O", "O", "O", "O", "O", "Ga", "Ga", "Ga", "Ni", "Ni", "Ni", "Ni", "Ni", "Ni", "Ni", "Ni", "Ni", "Ni", "Ni", "Ni", "Ni", "Ni", "Ni", "Ni", "Ni", "Ni", "Ni", "Ni", "Ni", "Ni", "Ni", "Ni", "Ni", "Ni", "Ni", "Ni", "Ni", "Ni", "Ni", "Ni", "Ni", "Ni", "Ni", "Ni", "Ni", "Ni", "Ni", "Ni", "Ni", "Ni", "Ni", "Ni", "Ni", "Ni", "Ni", "Ni", "Ni", "Ni", "Ni", "Ni", "Ni", "Ni", "Ni", "Ni", "Ni", "Ni"], "cartesian_positions_angstrom": [[-1.726, 8.099, -15.028], [1.372, 10.953, -14.976], [1.066, 2.471, -14.975], [3.098, 9.283, -14.995], [-0.65, 4.156, -14.924], [0.648, 8.684, -14.969], [-1.09, 10.39, -14.886], [-4.316, 7.578, -14.884], [-0.412, 12.704, -14.75], [1.729, 4.755, -14.725], [2.385, 7.038, -14.757], [-2.479, 5.876, -14.732], [-0.025, 6.414, -14.679], [-3.029, 8.42, -13.184], [-2.001, 4.155, -13.072], [-0.304, 2.488, -13.06], [0.15, 11.252, -13.01], [1.78, 9.323, -13.025], [-0.631, 8.899, -12.98], [-2.371, 10.784, -12.86], [1.484, 6.304, -12.532], [-0.079, 13.714, -12.496], [-1.526, 6.386, -12.466], [-0.021, 7.306, -11.752], [2.984, 7.159, -11.718], [-3.1, 7.207, -11.678], [1.52, 4.662, -11.464], [-1.605, 9.656, -11.374], [-1.534, 4.75, -11.311], [0.008, 12.073, -11.297], [-0.054, 2.249, -11.233], [1.526, 9.573, -11.19], [-0.008, 3.983, -10.31], [3.04, 8.589, -10.309], [-1.512, 11.368, -10.251], [-3.059, 8.661, -10.278], [1.533, 11.338, -10.224], [0.052, 8.618, -10.215], [-1.516, 7.964, -9.34], [1.536, 3.057, -9.282], [0.0, 0.606, -9.279], [-0.024, 10.385, -9.257], [-1.521, 3.056, -9.248], [1.546, 7.951, -9.239], [0.016, 5.504, -9.136], [3.046, 5.488, -9.079], [-3.04, 5.494, -9.07], [-1.508, 6.324, -8.485], [0.005, 13.707, -8.459], [1.526, 6.305, -8.448], [1.517, 2.894, -7.395], [-1.52, 2.89, -7.39], [-0.006, 10.261, -7.371], [0.002, 3.775, -6.86], [-1.525, 11.142, -6.849], [1.515, 11.134, -6.846], [-1.511, 6.202, -6.635], [-0.002, 13.57, -6.615], [1.518, 6.194, -6.609], [-3.038, 8.589, -6.663], [-0.002, 8.583, -6.654], [3.038, 8.592, -6.64], [-1.521, 7.941, -5.606], [0.0, 0.576, -5.603], [1.518, 7.943, -5.6], [3.036, 5.233, -5.561], [-0.0, 5.231, -5.568], [-3.04, 5.234, -5.575], [3.037, 6.978, -4.581], [-0.004, 6.978, -4.583], [-3.035, 6.978, -4.587], [-1.521, 4.575, -4.575], [-0.0, 11.945, -4.568], [1.517, 4.577, -4.562], [-1.519, 9.439, -4.385], [0.0, 2.07, -4.382], [1.518, 9.438, -4.379], [-1.519, 2.919, -3.778], [0.0, 10.288, -3.778], [1.519, 2.919, -3.778], [3.038, 6.838, -2.711], [0.0, 6.838, -2.711], [-3.038, 6.838, -2.711], [-1.519, 7.698, -2.136], [0.0, 0.329, -2.136], [1.519, 7.698, -2.136], [3.038, 5.181, -1.928], [0.0, 5.181, -1.928], [-3.038, 5.181, -1.928], [-1.519, 2.778, -1.917], [0.0, 10.147, -1.917], [1.519, 2.778, -1.917], [-1.519, 4.521, -0.912], [0.0, 11.89, -0.912], [1.519, 4.521, -0.912], [-1.519, 9.18, -0.887], [0.0, 1.811, -0.887], [1.519, 9.18, -0.887], [-1.519, 10.923, 0.118], [0.0, 3.554, 0.118], [1.519, 10.923, 0.118], [3.038, 8.52, 0.129], [0.0, 8.52, 0.129], [-3.038, 8.52, 0.129], [-1.519, 6.003, 0.337], [0.0, 13.372, 0.337], [1.519, 6.003, 0.337], [3.038, 6.863, 0.912], [0.0, 6.863, 0.912], [-3.038, 6.863, 0.912], [-1.519, 10.782, 1.979], [0.0, 3.413, 1.979], [1.519, 10.782, 1.979], [-1.519, 4.273, 2.554], [0.0, 11.642, 2.554], [1.519, 4.273, 2.554], [-1.519, 9.124, 2.762], [0.0, 1.755, 2.762], [1.519, 9.124, 2.762], [3.038, 6.722, 2.774], [0.0, 6.722, 2.774], [-3.038, 6.722, 2.774], [3.038, 8.465, 3.778], [0.0, 8.465, 3.778], [-3.038, 8.465, 3.778], [-1.519, 5.754, 3.804], [0.0, 13.123, 3.804], [1.519, 5.754, 3.804], [-1.527, 7.494, 4.835], [0.001, 0.136, 4.807], [1.522, 7.498, 4.815], [3.037, 5.103, 4.835], [-0.001, 5.109, 4.852], [-3.035, 5.112, 4.848], [-1.506, 2.564, 5.055], [0.005, 9.936, 5.042], [1.512, 2.557, 5.064], [-1.52, 10.805, 5.587], [0.005, 3.449, 5.62], [1.527, 10.804, 5.571], [-0.008, 0.035, 6.646], [1.514, 7.352, 6.664], [-1.528, 7.36, 6.691], [0.0, 8.212, 7.25], [3.028, 8.212, 7.277], [-3.052, 8.189, 7.336], [-0.032, 13.111, 7.405], [-1.52, 10.639, 7.444], [1.507, 5.713, 7.47], [1.55, 10.684, 7.457], [-0.014, 3.271, 7.498], [-1.516, 5.719, 7.544], [-3.104, 5.085, 8.381], [-0.016, 9.71, 8.429], [3.036, 9.706, 8.45], [3.031, 5.094, 8.476], [-3.034, 9.719, 8.509], [0.024, 5.068, 8.566], [-0.005, 11.482, 9.368], [1.571, 4.088, 9.437], [1.522, 8.983, 9.492], [-1.513, 8.935, 9.504], [-1.387, 4.026, 9.613], [0.01, 1.668, 9.668], [3.12, 6.522, 9.876], [0.07, 6.489, 9.88], [-2.992, 6.349, 9.948], [1.584, 7.279, 10.65], [-4.502, 7.382, 10.697], [-1.444, 7.245, 10.657], [-0.641, 2.93, 11.054], [-2.414, 4.744, 11.109], [-0.317, 11.774, 11.189], [1.325, 9.797, 11.182], [-1.108, 9.573, 11.238], [1.744, 3.946, 11.259], [-3.019, 7.269, 12.819], [3.656, 6.625, 12.884], [1.192, 6.057, 12.909], [-0.243, 1.542, 12.889], [-0.576, 7.849, 12.873], [1.898, 8.32, 12.886], [-1.241, 5.582, 12.993], [-1.968, 3.286, 13.04], [0.888, 12.379, 13.089], [-2.441, 9.536, 13.074], [0.402, 3.839, 13.107], [0.131, 10.122, 13.13], [-1.608, 11.766, 13.154], [1.498, 9.758, 15.02], [-2.353, 4.672, 15.055], [-1.712, 6.961, 14.928], [0.41, 13.757, 14.976], [-1.006, 9.214, 15.007], [-3.48, 8.635, 14.977], [3.203, 8.064, 14.925], [-0.253, 11.479, 15.103], [1.81, 3.538, 15.09], [-0.636, 2.952, 15.042], [2.513, 5.82, 15.009], [0.071, 5.25, 15.028], [0.742, 7.513, 14.906], [1.101, 11.155, 17.056], [-2.789, 6.062, 16.988], [-2.114, 8.335, 16.951], [-0.012, 0.393, 16.956], [-1.382, 10.593, 17.062], [0.707, 2.659, 17.04], [2.828, 9.457, 17.002], [-0.687, 12.86, 17.031], [1.422, 4.924, 17.059], [-1.014, 4.36, 17.06], [2.093, 7.199, 16.952], [-0.35, 6.635, 16.961], [0.358, 8.899, 16.958], [0.697, 12.518, 19.032], [-3.204, 7.458, 18.926], [-2.515, 9.732, 19.012], [-0.38, 1.793, 18.998], [-1.769, 11.972, 19.091], [0.324, 4.055, 19.107], [-2.095, 3.482, 19.06], [3.445, 6.876, 18.957], [0.99, 6.309, 18.992], [-1.441, 5.738, 19.029], [1.71, 8.585, 18.943], [-0.765, 8.023, 18.92], [-0.016, 10.283, 19.016]]}, "structure_relaxed_in_r2scan": {"lattice_angstrom": [[4.557, 7.369, 0.0], [-4.557, 7.369, 0.0], [-2.548, -1.626, 36.06]], "species": ["Ni", "Ni", "Ni", "Ni", "Ni", "Ni", "Ni", "Ni", "Ni", "Ni", "Ni", "Ni", "Ni", "Ni", "Ni", "Ni", "Ni", "Ni", "Ni", "Ni", "Ga", "Ga", "Ga", "O", "O", "O", "O", "O", "O", "O", "O", "O", "Ga", "Ga", "Ga", "Ga", "Ga", "Ga", "O", "O", "O", "O", "O", "O", "O", "O", "O", "Ga", "Ga", "Ga", "Ga", "Ga", "Ga", "O", "O", "O", "O", "O", "O", "O", "O", "O", "Ga", "Ga", "Ga", "Ga", "Ga", "Ga", "O", "O", "O", "O", "O", "O", "O", "O", "O", "Ga", "Ga", "Ga", "Ga", "Ga", "Ga", "O", "O", "O", "O", "O", "O", "O", "O", "O", "Ga", "Ga", "Ga", "Ga", "Ga", "Ga", "O", "O", "O", "O", "O", "O", "O", "O", "O", "Ga", "Ga", "Ga", "Ga", "Ga", "Ga", "O", "O", "O", "O", "O", "O", "O", "O", "O", "Ga", "Ga", "Ga", "Ga", "Ga", "Ga", "O", "O", "O", "O", "O", "O", "O", "O", "O", "Ga", "Ga", "Ga", "Ga", "Ga", "Ga", "O", "O", "O", "O", "O", "O", "O", "O", "O", "Ga", "Ga", "Ga", "Ga", "Ga", "Ga", "O", "O", "O", "O", "O", "O", "O", "O", "O", "Ga", "Ga", "Ga", "Ni", "Ni", "Ni", "Ni", "Ni", "Ni", "Ni", "Ni", "Ni", "Ni", "Ni", "Ni", "Ni", "Ni", "Ni", "Ni", "Ni", "Ni", "Ni", "Ni", "Ni", "Ni", "Ni", "Ni", "Ni", "Ni", "Ni", "Ni", "Ni", "Ni", "Ni", "Ni", "Ni", "Ni", "Ni", "Ni", "Ni", "Ni", "Ni", "Ni", "Ni", "Ni", "Ni", "Ni", "Ni", "Ni", "Ni", "Ni", "Ni", "Ni", "Ni", "Ni", "Ni", "Ni", "Ni", "Ni", "Ni", "Ni"], "cartesian_positions_angstrom": [[-1.728, 8.143, -15.059], [1.369, 10.977, -15.035], [1.063, 2.517, -15.021], [3.112, 9.308, -15.04], [-0.668, 4.193, -14.977], [0.662, 8.722, -15.027], [-1.078, 10.427, -14.953], [-4.281, 7.608, -14.932], [-0.389, 12.74, -14.812], [1.729, 4.797, -14.838], [2.403, 7.059, -14.816], [-2.462, 5.905, -14.771], [-0.014, 6.458, -14.709], [-3.039, 8.438, -13.181], [-2.014, 4.204, -13.102], [-0.283, 2.564, -13.095], [0.11, 11.268, -13.057], [1.77, 9.384, -13.063], [-0.643, 8.933, -13.004], [-2.422, 10.816, -12.931], [1.483, 6.319, -12.551], [-0.078, 13.735, -12.513], [-1.514, 6.41, -12.456], [-0.02, 7.335, -11.742], [2.98, 7.172, -11.71], [-3.095, 7.22, -11.657], [1.525, 4.667, -11.442], [-1.572, 9.632, -11.301], [-1.535, 4.755, -11.292], [0.01, 12.069, -11.29], [-0.04, 2.242, -11.229], [1.532, 9.586, -11.186], [-0.006, 3.983, -10.322], [3.034, 8.598, -10.321], [-1.515, 11.366, -10.273], [-3.056, 8.664, -10.261], [1.531, 11.341, -10.242], [0.028, 8.64, -10.221], [-1.523, 7.966, -9.291], [1.526, 3.059, -9.258], [-0.01, 0.608, -9.269], [-0.017, 10.394, -9.236], [-1.518, 3.056, -9.242], [1.532, 7.96, -9.238], [0.011, 5.483, -9.106], [3.039, 5.47, -9.06], [-3.044, 5.476, -9.044], [-1.513, 6.315, -8.492], [-0.003, 13.702, -8.478], [1.521, 6.312, -8.47], [1.516, 2.909, -7.395], [-1.52, 2.899, -7.398], [-0.004, 10.273, -7.374], [-0.001, 3.768, -6.824], [-1.524, 11.135, -6.814], [1.518, 11.126, -6.811], [-1.513, 6.205, -6.624], [-0.004, 13.575, -6.614], [1.517, 6.2, -6.61], [-3.039, 8.61, -6.632], [-0.002, 8.604, -6.622], [3.038, 8.609, -6.614], [-1.522, 7.946, -5.61], [0.001, 0.581, -5.609], [1.518, 7.947, -5.605], [3.037, 5.243, -5.564], [0.0, 5.24, -5.569], [-3.039, 5.241, -5.574], [3.038, 6.983, -4.572], [-0.004, 6.981, -4.573], [-3.035, 6.981, -4.577], [-1.52, 4.581, -4.557], [0.0, 11.95, -4.555], [1.518, 4.581, -4.55], [-1.519, 9.429, -4.357], [0.0, 2.061, -4.356], [1.518, 9.428, -4.353], [-1.519, 2.919, -3.778], [0.0, 10.288, -3.778], [1.519, 2.919, -3.778], [3.038, 6.838, -2.711], [0.0, 6.838, -2.711], [-3.038, 6.838, -2.711], [-1.519, 7.698, -2.136], [0.0, 0.329, -2.136], [1.519, 7.698, -2.136], [3.038, 5.181, -1.928], [0.0, 5.181, -1.928], [-3.038, 5.181, -1.928], [-1.519, 2.778, -1.917], [0.0, 10.147, -1.917], [1.519, 2.778, -1.917], [-1.519, 4.521, -0.912], [0.0, 11.89, -0.912], [1.519, 4.521, -0.912], [-1.519, 9.18, -0.887], [0.0, 1.811, -0.887], [1.519, 9.18, -0.887], [-1.519, 10.923, 0.118], [0.0, 3.554, 0.118], [1.519, 10.923, 0.118], [3.038, 8.52, 0.129], [0.0, 8.52, 0.129], [-3.038, 8.52, 0.129], [-1.519, 6.003, 0.337], [0.0, 13.372, 0.337], [1.519, 6.003, 0.337], [3.038, 6.863, 0.912], [0.0, 6.863, 0.912], [-3.038, 6.863, 0.912], [-1.519, 10.782, 1.979], [0.0, 3.413, 1.979], [1.519, 10.782, 1.979], [-1.519, 4.273, 2.554], [0.0, 11.642, 2.554], [1.519, 4.273, 2.554], [-1.519, 9.124, 2.762], [0.0, 1.755, 2.762], [1.519, 9.124, 2.762], [3.038, 6.722, 2.774], [0.0, 6.722, 2.774], [-3.038, 6.722, 2.774], [3.038, 8.465, 3.778], [0.0, 8.465, 3.778], [-3.038, 8.465, 3.778], [-1.519, 5.754, 3.804], [0.0, 13.123, 3.804], [1.519, 5.754, 3.804], [-1.525, 7.497, 4.824], [0.002, 0.133, 4.808], [1.524, 7.498, 4.813], [3.038, 5.094, 4.814], [-0.0, 5.097, 4.825], [-3.036, 5.098, 4.82], [-1.509, 2.573, 5.024], [0.001, 9.947, 5.012], [1.515, 2.57, 5.032], [-1.52, 10.803, 5.594], [0.004, 3.44, 5.614], [1.524, 10.798, 5.574], [-0.001, 0.021, 6.666], [1.522, 7.358, 6.678], [-1.525, 7.372, 6.694], [0.006, 8.226, 7.228], [3.038, 8.22, 7.266], [-3.048, 8.212, 7.302], [-0.007, 13.102, 7.426], [-1.517, 10.648, 7.441], [1.523, 5.718, 7.468], [1.541, 10.67, 7.436], [-0.009, 3.276, 7.472], [-1.505, 5.723, 7.494], [-3.059, 5.063, 8.403], [-0.008, 9.702, 8.442], [3.037, 9.712, 8.461], [3.043, 5.081, 8.483], [-3.042, 9.721, 8.513], [0.02, 5.071, 8.548], [0.008, 11.46, 9.376], [1.551, 4.092, 9.42], [1.527, 8.978, 9.496], [-1.516, 8.944, 9.485], [-1.459, 4.067, 9.52], [-0.012, 1.687, 9.646], [3.134, 6.473, 9.922], [0.068, 6.496, 9.857], [-2.996, 6.377, 9.927], [1.58, 7.265, 10.679], [-4.497, 7.416, 10.714], [-1.446, 7.245, 10.662], [-0.627, 2.998, 11.098], [-2.428, 4.797, 11.153], [-0.317, 11.793, 11.225], [1.334, 9.834, 11.208], [-1.154, 9.602, 11.252], [1.689, 3.99, 11.288], [-3.059, 7.301, 12.855], [3.62, 6.688, 12.949], [1.15, 6.109, 12.974], [-0.265, 1.58, 12.994], [-0.622, 7.888, 12.914], [1.851, 8.366, 12.95], [-1.289, 5.617, 13.055], [-2.003, 3.323, 13.096], [0.837, 12.415, 13.164], [-2.451, 9.576, 13.131], [0.379, 3.872, 13.163], [0.095, 10.172, 13.171], [-1.648, 11.814, 13.202], [1.454, 9.776, 15.091], [-2.396, 4.695, 15.121], [-1.746, 6.978, 15.001], [0.375, 13.78, 15.062], [-1.032, 9.232, 15.08], [-3.5, 8.651, 15.068], [3.176, 8.084, 15.025], [-0.297, 11.502, 15.169], [1.775, 3.561, 15.146], [-0.673, 2.968, 15.107], [2.484, 5.844, 15.081], [0.034, 5.27, 15.082], [0.712, 7.526, 14.987], [1.058, 11.161, 17.124], [-2.814, 6.064, 17.079], [-2.13, 8.334, 17.053], [-0.03, 0.399, 17.071], [-1.417, 10.6, 17.131], [0.682, 2.666, 17.116], [2.793, 9.458, 17.09], [-0.716, 12.864, 17.117], [1.392, 4.93, 17.126], [-1.049, 4.359, 17.117], [2.071, 7.198, 17.059], [-0.374, 6.631, 17.049], [0.33, 8.896, 17.055], [0.674, 12.512, 19.136], [-3.221, 7.436, 19.043], [-2.532, 9.715, 19.098], [-0.409, 1.782, 19.098], [-1.795, 11.963, 19.18], [0.296, 4.039, 19.176], [-2.139, 3.469, 19.134], [3.434, 6.86, 19.071], [0.97, 6.289, 19.099], [-1.46, 5.715, 19.12], [1.69, 8.566, 19.056], [-0.777, 7.999, 19.023], [-0.046, 10.271, 19.102]]}}, {"contact_face": "(100)", "contact_strains_percent": [5.1, -3.9], "area_angstrom2": 67.2, "formula": "Ga60Ni78O90", "electron_barrier_eV": 0.98, "hole_barrier_eV": 3.2, "interface_energy_J_per_m2": 1.84, "k_mesh": [4, 4, 1], "largest_force_eV_per_angstrom": 0.107, "relaxation_settled": true, "thickest_mixed_layer_angstrom": 0.0, "contact_atoms": 78, "contact_atoms_over_3.6_angstrom_from_the_semiconductors": 48, "structure_from_the_learned_potential": {"lattice_angstrom": [[-1.519, 7.369, 0.0], [-9.115, 0.0, 0.0], [2.183, 3.607, 35.964]], "species": ["Ni", "Ni", "Ni", "Ni", "Ni", "Ni", "Ni", "Ni", "Ni", "Ni", "Ni", "Ni", "Ni", "Ni", "Ni", "Ni", "Ni", "Ga", "Ga", "Ga", "O", "O", "O", "O", "O", "O", "O", "O", "O", "Ga", "Ga", "Ga", "Ga", "Ga", "Ga", "O", "O", "O", "O", "O", "O", "O", "O", "O", "Ga", "Ga", "Ga", "Ga", "Ga", "Ga", "O", "O", "O", "O", "O", "O", "O", "O", "O", "Ga", "Ga", "Ga", "Ga", "Ga", "Ga", "O", "O", "O", "O", "O", "O", "O", "O", "O", "Ga", "Ga", "Ga", "Ga", "Ga", "Ga", "O", "O", "O", "O", "O", "O", "O", "O", "O", "Ga", "Ga", "Ga", "Ga", "Ga", "Ga", "O", "O", "O", "O", "O", "O", "O", "O", "O", "Ga", "Ga", "Ga", "Ga", "Ga", "Ga", "O", "O", "O", "O", "O", "O", "O", "O", "O", "Ga", "Ga", "Ga", "Ga", "Ga", "Ga", "O", "O", "O", "O", "O", "O", "O", "O", "O", "Ga", "Ga", "Ga", "Ga", "Ga", "Ga", "O", "O", "O", "O", "O", "O", "O", "O", "O", "Ga", "Ga", "Ga", "Ga", "Ga", "Ga", "O", "O", "O", "O", "O", "O", "O", "O", "O", "Ga", "Ga", "Ga", "Ni", "Ni", "Ni", "Ni", "Ni", "Ni", "Ni", "Ni", "Ni", "Ni", "Ni", "Ni", "Ni", "Ni", "Ni", "Ni", "Ni", "Ni", "Ni", "Ni", "Ni", "Ni", "Ni", "Ni", "Ni", "Ni", "Ni", "Ni", "Ni", "Ni", "Ni", "Ni", "Ni", "Ni", "Ni", "Ni", "Ni", "Ni", "Ni", "Ni", "Ni", "Ni", "Ni", "Ni", "Ni", "Ni", "Ni", "Ni", "Ni", "Ni", "Ni", "Ni", "Ni", "Ni", "Ni", "Ni", "Ni", "Ni", "Ni", "Ni", "Ni"], "cartesian_positions_angstrom": [[-2.072, 2.819, -14.71], [-8.942, 4.21, -14.694], [-7.668, 2.165, -14.697], [-5.441, 3.602, -14.623], [-4.49, 6.921, -14.624], [-6.469, 0.156, -14.6], [-0.778, 0.79, -14.638], [-10.156, 6.207, -14.616], [-4.235, 1.52, -14.611], [-3.316, 4.911, -14.582], [-6.63, 5.641, -14.509], [-1.576, 4.334, -13.087], [-7.308, 3.861, -13.092], [-9.292, 2.431, -13.053], [-5.955, 1.903, -13.057], [-2.369, 1.275, -12.942], [-3.852, 3.256, -12.876], [-4.683, 6.194, -12.41], [-7.63, 6.424, -12.386], [-1.562, 6.579, -12.341], [-3.167, 7.291, -11.678], [-9.125, 7.22, -11.576], [-6.092, 7.122, -11.566], [-4.521, 4.57, -11.46], [-7.59, 4.687, -11.394], [-3.098, 2.242, -11.363], [-1.544, 4.794, -11.268], [-6.088, 2.208, -11.237], [-9.16, 2.253, -11.22], [-9.11, 4.002, -10.288], [-6.063, 3.958, -10.285], [-4.565, 1.231, -10.301], [-7.586, 1.276, -10.26], [-3.03, 3.993, -10.224], [-1.507, 1.296, -10.197], [-4.537, 3.052, -9.282], [-7.593, 3.057, -9.268], [-3.041, 0.648, -9.256], [-1.55, 3.052, -9.248], [-9.108, 0.609, -9.25], [-6.068, 0.626, -9.224], [-6.056, 5.483, -9.115], [-3.049, 5.528, -9.093], [-9.098, 5.477, -9.075], [-7.576, 6.326, -8.473], [-4.565, 6.355, -8.461], [-1.505, 6.322, -8.462], [-4.56, 2.887, -7.404], [-7.596, 2.89, -7.394], [-1.525, 2.897, -7.364], [-6.075, 3.769, -6.863], [-3.048, 3.778, -6.858], [-9.114, 3.766, -6.849], [-7.588, 6.195, -6.622], [-4.562, 6.204, -6.618], [-1.516, 6.195, -6.617], [-1.522, 1.22, -6.644], [-4.555, 1.226, -6.642], [-7.598, 1.223, -6.643], [-6.076, 0.575, -5.606], [-3.042, 0.574, -5.596], [-9.115, 0.574, -5.601], [-6.079, 5.23, -5.574], [-3.042, 5.232, -5.569], [-9.113, 5.232, -5.57], [-6.077, 6.977, -4.582], [-3.038, 6.975, -4.582], [-9.115, 6.975, -4.583], [-7.596, 4.575, -4.568], [-4.56, 4.577, -4.568], [-1.521, 4.573, -4.571], [-6.077, 2.068, -4.377], [-3.038, 2.07, -4.377], [-9.116, 2.067, -4.375], [-7.596, 2.919, -3.778], [-4.557, 2.919, -3.778], [-1.519, 2.919, -3.778], [-6.076, 6.838, -2.711], [-3.038, 6.838, -2.711], [-9.115, 6.838, -2.711], [-6.076, 0.329, -2.136], [-3.038, 0.329, -2.136], [-9.115, 0.329, -2.136], [-6.076, 5.181, -1.928], [-3.038, 5.181, -1.928], [-9.115, 5.181, -1.928], [-7.596, 2.778, -1.917], [-4.557, 2.778, -1.917], [-1.519, 2.778, -1.917], [-7.596, 4.521, -0.912], [-4.557, 4.521, -0.912], [-1.519, 4.521, -0.912], [-6.076, 1.811, -0.887], [-3.038, 1.811, -0.887], [-9.115, 1.811, -0.887], [-6.076, 3.554, 0.118], [-3.038, 3.554, 0.118], [-9.115, 3.554, 0.118], [-7.596, 1.152, 0.129], [-4.557, 1.152, 0.129], [-1.519, 1.152, 0.129], [-7.596, 6.003, 0.337], [-4.557, 6.003, 0.337], [-1.519, 6.003, 0.337], [-9.115, 6.863, 0.912], [-6.076, 6.863, 0.912], [-3.038, 6.863, 0.912], [-6.076, 3.413, 1.979], [-3.038, 3.413, 1.979], [-9.115, 3.413, 1.979], [-7.596, 4.273, 2.554], [-4.557, 4.273, 2.554], [-1.519, 4.273, 2.554], [-6.076, 1.755, 2.762], [-3.038, 1.755, 2.762], [-9.115, 1.755, 2.762], [-9.115, 6.722, 2.774], [-6.076, 6.722, 2.774], [-3.038, 6.722, 2.774], [-7.596, 1.096, 3.778], [-4.557, 1.096, 3.778], [-1.519, 1.096, 3.778], [-7.596, 5.754, 3.804], [-4.557, 5.754, 3.804], [-1.519, 5.754, 3.804], [-6.082, 0.134, 4.822], [-3.04, 0.134, 4.818], [-9.111, 0.125, 4.82], [-9.117, 5.103, 4.839], [-6.074, 5.105, 4.838], [-3.037, 5.109, 4.844], [-7.597, 2.563, 5.06], [-4.557, 2.567, 5.049], [-1.51, 2.556, 5.057], [-9.111, 3.445, 5.606], [-6.077, 3.441, 5.595], [-3.032, 3.434, 5.569], [-10.625, 7.346, 6.665], [-3.051, 0.008, 6.666], [-7.613, 7.373, 6.674], [-4.572, 0.854, 7.273], [-1.508, 0.805, 7.292], [-7.613, 0.848, 7.314], [-7.606, 5.704, 7.423], [-4.563, 5.719, 7.448], [-1.517, 5.683, 7.455], [-3.008, 3.278, 7.45], [-6.077, 3.275, 7.468], [-9.134, 3.279, 7.482], [-3.051, 5.033, 8.401], [-1.527, 2.337, 8.427], [-6.087, 5.054, 8.461], [-7.609, 2.371, 8.488], [-9.108, 5.1, 8.504], [-4.564, 2.325, 8.492], [-4.512, 4.074, 9.422], [-7.585, 4.122, 9.438], [-3.013, 1.535, 9.467], [-1.457, 4.086, 9.565], [-6.082, 1.641, 9.594], [-9.149, 1.758, 9.655], [-9.098, 6.58, 9.766], [-6.065, 6.478, 9.778], [-2.91, 6.404, 9.88], [-4.514, 7.113, 10.548], [-7.559, 7.273, 10.589], [-8.989, 0.137, 10.612], [-0.694, 3.069, 11.074], [-2.186, 5.052, 11.145], [-4.372, 3.894, 11.254], [-7.699, 4.416, 11.259], [-2.975, 1.989, 11.286], [-6.35, 2.458, 11.295], [-7.035, 0.681, 12.714], [-1.238, 1.41, 12.78], [-7.196, 6.167, 12.802], [-9.431, 4.802, 12.809], [-3.512, 0.116, 12.82], [-1.582, 6.77, 12.825], [-3.776, 5.532, 12.843], [-8.227, 2.718, 12.821], [-4.722, 2.113, 12.898], [-5.996, 4.158, 12.902], [-2.478, 3.504, 12.91], [-8.682, 1.086, 14.513], [-8.942, 6.465, 14.51], [-7.718, 4.459, 14.519], [-6.506, 2.419, 14.509], [-3.002, 1.791, 14.529], [-3.291, 7.157, 14.534], [-2.022, 5.154, 14.562], [-0.787, 3.115, 14.544], [-5.256, 0.433, 14.514], [-5.491, 5.833, 14.532], [-4.248, 3.815, 14.543], [-1.554, 6.816, 16.239], [-9.425, 4.8, 16.24], [-8.194, 2.778, 16.234], [-6.953, 0.771, 16.234], [-3.507, 0.117, 16.238], [-3.776, 5.478, 16.238], [-2.53, 3.46, 16.235], [-1.289, 1.448, 16.233], [-7.223, 6.138, 16.236], [-5.988, 4.128, 16.218], [-4.752, 2.116, 16.216], [-2.059, 5.131, 17.925], [-0.816, 3.116, 17.928], [-8.676, 1.115, 17.934], [-8.952, 6.472, 17.932], [-5.497, 5.803, 17.946], [-4.262, 3.793, 17.928], [-3.014, 1.791, 17.931], [-3.291, 7.153, 17.931], [-7.707, 4.454, 17.928], [-6.458, 2.446, 17.928], [-5.214, 0.447, 17.949], [-2.544, 3.465, 19.654], [-1.284, 1.477, 19.651], [-1.583, 6.816, 19.619], [-9.462, 4.777, 19.602], [-5.995, 4.098, 19.636], [-4.709, 2.131, 19.653], [-3.46, 0.144, 19.656], [-3.767, 5.47, 19.645], [-8.194, 2.774, 19.632], [-6.96, 0.772, 19.638], [-7.235, 6.116, 19.624]]}, "structure_relaxed_in_r2scan": {"lattice_angstrom": [[-1.519, 7.369, 0.0], [-9.115, 0.0, 0.0], [2.22, 3.643, 36.2]], "species": ["Ni", "Ni", "Ni", "Ni", "Ni", "Ni", "Ni", "Ni", "Ni", "Ni", "Ni", "Ni", "Ni", "Ni", "Ni", "Ni", "Ni", "Ga", "Ga", "Ga", "O", "O", "O", "O", "O", "O", "O", "O", "O", "Ga", "Ga", "Ga", "Ga", "Ga", "Ga", "O", "O", "O", "O", "O", "O", "O", "O", "O", "Ga", "Ga", "Ga", "Ga", "Ga", "Ga", "O", "O", "O", "O", "O", "O", "O", "O", "O", "Ga", "Ga", "Ga", "Ga", "Ga", "Ga", "O", "O", "O", "O", "O", "O", "O", "O", "O", "Ga", "Ga", "Ga", "Ga", "Ga", "Ga", "O", "O", "O", "O", "O", "O", "O", "O", "O", "Ga", "Ga", "Ga", "Ga", "Ga", "Ga", "O", "O", "O", "O", "O", "O", "O", "O", "O", "Ga", "Ga", "Ga", "Ga", "Ga", "Ga", "O", "O", "O", "O", "O", "O", "O", "O", "O", "Ga", "Ga", "Ga", "Ga", "Ga", "Ga", "O", "O", "O", "O", "O", "O", "O", "O", "O", "Ga", "Ga", "Ga", "Ga", "Ga", "Ga", "O", "O", "O", "O", "O", "O", "O", "O", "O", "Ga", "Ga", "Ga", "Ga", "Ga", "Ga", "O", "O", "O", "O", "O", "O", "O", "O", "O", "Ga", "Ga", "Ga", "Ni", "Ni", "Ni", "Ni", "Ni", "Ni", "Ni", "Ni", "Ni", "Ni", "Ni", "Ni", "Ni", "Ni", "Ni", "Ni", "Ni", "Ni", "Ni", "Ni", "Ni", "Ni", "Ni", "Ni", "Ni", "Ni", "Ni", "Ni", "Ni", "Ni", "Ni", "Ni", "Ni", "Ni", "Ni", "Ni", "Ni", "Ni", "Ni", "Ni", "Ni", "Ni", "Ni", "Ni", "Ni", "Ni", "Ni", "Ni", "Ni", "Ni", "Ni", "Ni", "Ni", "Ni", "Ni", "Ni", "Ni", "Ni", "Ni", "Ni", "Ni"], "cartesian_positions_angstrom": [[-2.074, 2.824, -14.778], [-8.97, 4.174, -14.764], [-7.686, 2.159, -14.764], [-5.504, 3.551, -14.682], [-4.532, 6.883, -14.692], [-6.485, 0.15, -14.697], [-0.794, 0.796, -14.72], [-10.17, 6.194, -14.715], [-4.24, 1.525, -14.689], [-3.345, 4.875, -14.668], [-6.695, 5.6, -14.615], [-1.599, 4.389, -13.124], [-7.338, 3.85, -13.11], [-9.359, 2.437, -13.099], [-5.978, 1.842, -13.077], [-2.411, 1.274, -12.988], [-3.854, 3.276, -12.92], [-4.643, 6.212, -12.412], [-7.612, 6.402, -12.416], [-1.545, 6.685, -12.445], [-3.141, 7.301, -11.66], [-9.102, 7.245, -11.606], [-6.086, 7.152, -11.594], [-4.523, 4.595, -11.428], [-7.58, 4.688, -11.372], [-3.091, 2.237, -11.295], [-1.534, 4.766, -11.267], [-6.076, 2.232, -11.242], [-9.145, 2.245, -11.225], [-9.114, 4.002, -10.313], [-6.056, 3.968, -10.291], [-4.552, 1.248, -10.297], [-7.588, 1.292, -10.274], [-3.017, 3.987, -10.251], [-1.51, 1.303, -10.208], [-4.545, 3.063, -9.259], [-7.591, 3.059, -9.26], [-3.038, 0.63, -9.24], [-1.536, 3.049, -9.23], [-9.104, 0.606, -9.248], [-6.066, 0.622, -9.237], [-6.058, 5.477, -9.093], [-3.042, 5.497, -9.069], [-9.096, 5.466, -9.063], [-7.579, 6.327, -8.489], [-4.557, 6.34, -8.472], [-1.503, 6.317, -8.485], [-4.559, 2.902, -7.402], [-7.595, 2.904, -7.402], [-1.522, 2.907, -7.369], [-6.076, 3.765, -6.828], [-3.044, 3.768, -6.818], [-9.112, 3.761, -6.817], [-7.588, 6.202, -6.618], [-4.56, 6.205, -6.611], [-1.515, 6.2, -6.617], [-1.519, 1.24, -6.614], [-4.554, 1.247, -6.616], [-7.596, 1.246, -6.619], [-6.075, 0.581, -5.613], [-3.04, 0.578, -5.603], [-9.111, 0.577, -5.609], [-6.077, 5.239, -5.574], [-3.039, 5.242, -5.57], [-9.112, 5.242, -5.574], [-6.077, 6.981, -4.574], [-3.036, 6.979, -4.574], [-9.112, 6.979, -4.576], [-7.595, 4.581, -4.557], [-4.558, 4.581, -4.554], [-1.518, 4.579, -4.559], [-6.076, 2.06, -4.355], [-3.038, 2.06, -4.354], [-9.115, 2.058, -4.354], [-7.596, 2.919, -3.778], [-4.557, 2.919, -3.778], [-1.519, 2.919, -3.778], [-6.076, 6.838, -2.711], [-3.038, 6.838, -2.711], [-9.115, 6.838, -2.711], [-6.076, 0.329, -2.136], [-3.038, 0.329, -2.136], [-9.115, 0.329, -2.136], [-6.076, 5.181, -1.928], [-3.038, 5.181, -1.928], [-9.115, 5.181, -1.928], [-7.596, 2.778, -1.917], [-4.557, 2.778, -1.917], [-1.519, 2.778, -1.917], [-7.596, 4.521, -0.912], [-4.557, 4.521, -0.912], [-1.519, 4.521, -0.912], [-6.076, 1.811, -0.887], [-3.038, 1.811, -0.887], [-9.115, 1.811, -0.887], [-6.076, 3.554, 0.118], [-3.038, 3.554, 0.118], [-9.115, 3.554, 0.118], [-7.596, 1.152, 0.129], [-4.557, 1.152, 0.129], [-1.519, 1.152, 0.129], [-7.596, 6.003, 0.337], [-4.557, 6.003, 0.337], [-1.519, 6.003, 0.337], [-9.115, 6.863, 0.912], [-6.076, 6.863, 0.912], [-3.038, 6.863, 0.912], [-6.076, 3.413, 1.979], [-3.038, 3.413, 1.979], [-9.115, 3.413, 1.979], [-7.596, 4.273, 2.554], [-4.557, 4.273, 2.554], [-1.519, 4.273, 2.554], [-6.076, 1.755, 2.762], [-3.038, 1.755, 2.762], [-9.115, 1.755, 2.762], [-9.115, 6.722, 2.774], [-6.076, 6.722, 2.774], [-3.038, 6.722, 2.774], [-7.596, 1.096, 3.778], [-4.557, 1.096, 3.778], [-1.519, 1.096, 3.778], [-7.596, 5.754, 3.804], [-4.557, 5.754, 3.804], [-1.519, 5.754, 3.804], [-6.083, 0.131, 4.821], [-3.041, 0.133, 4.819], [-9.113, 0.128, 4.815], [-9.116, 5.088, 4.814], [-6.076, 5.088, 4.815], [-3.038, 5.094, 4.815], [-7.596, 2.571, 5.03], [-4.56, 2.575, 5.02], [-1.513, 2.569, 5.023], [-9.112, 3.435, 5.603], [-6.078, 3.433, 5.602], [-3.036, 3.429, 5.572], [-10.635, 7.355, 6.675], [-3.056, 0.01, 6.687], [-7.613, 7.368, 6.69], [-4.578, 0.862, 7.264], [-1.516, 0.83, 7.272], [-7.615, 0.849, 7.296], [-7.609, 5.704, 7.439], [-4.569, 5.719, 7.448], [-1.522, 5.695, 7.44], [-3.022, 3.278, 7.432], [-6.082, 3.27, 7.46], [-9.129, 3.266, 7.46], [-3.049, 5.023, 8.413], [-1.541, 2.34, 8.454], [-6.086, 5.034, 8.477], [-7.617, 2.36, 8.493], [-9.122, 5.077, 8.5], [-4.56, 2.326, 8.516], [-4.53, 4.081, 9.433], [-7.597, 4.095, 9.45], [-3.026, 1.561, 9.473], [-1.469, 4.088, 9.505], [-6.093, 1.638, 9.577], [-9.151, 1.733, 9.634], [-9.107, 6.543, 9.794], [-6.092, 6.453, 9.804], [-2.936, 6.394, 9.862], [-4.533, 7.009, 10.648], [-7.58, 7.291, 10.62], [-9.028, 0.115, 10.619], [-0.712, 3.048, 11.122], [-2.153, 5.051, 11.191], [-4.319, 3.885, 11.304], [-7.705, 4.48, 11.283], [-2.966, 1.933, 11.328], [-6.345, 2.474, 11.313], [-6.989, 0.719, 12.811], [-1.22, 1.443, 12.865], [-7.195, 6.173, 12.894], [-9.442, 4.796, 12.888], [-3.513, 0.126, 12.913], [-1.553, 6.805, 12.892], [-3.772, 5.526, 12.918], [-8.179, 2.768, 12.88], [-4.713, 2.144, 12.961], [-5.994, 4.163, 12.963], [-2.49, 3.498, 12.976], [-8.654, 1.116, 14.593], [-8.943, 6.482, 14.595], [-7.711, 4.476, 14.61], [-6.478, 2.44, 14.612], [-2.988, 1.797, 14.627], [-3.275, 7.164, 14.608], [-2.015, 5.173, 14.628], [-0.781, 3.128, 14.618], [-5.237, 0.45, 14.613], [-5.491, 5.847, 14.631], [-4.251, 3.828, 14.622], [-1.554, 6.826, 16.333], [-9.428, 4.806, 16.337], [-8.179, 2.798, 16.337], [-6.938, 0.79, 16.339], [-3.49, 0.131, 16.338], [-3.769, 5.485, 16.333], [-2.511, 3.48, 16.334], [-1.262, 1.475, 16.332], [-7.234, 6.142, 16.338], [-5.982, 4.138, 16.331], [-4.722, 2.142, 16.327], [-2.035, 5.155, 18.054], [-0.794, 3.136, 18.058], [-8.682, 1.118, 18.059], [-8.952, 6.481, 18.057], [-5.482, 5.823, 18.058], [-4.23, 3.819, 18.052], [-3.006, 1.802, 18.053], [-3.284, 7.164, 18.054], [-7.694, 4.477, 18.059], [-6.454, 2.462, 18.053], [-5.222, 0.451, 18.063], [-2.519, 3.48, 19.798], [-1.289, 1.477, 19.802], [-1.566, 6.834, 19.776], [-9.448, 4.789, 19.766], [-5.971, 4.116, 19.762], [-4.707, 2.143, 19.781], [-3.467, 0.152, 19.779], [-3.753, 5.486, 19.782], [-8.188, 2.799, 19.786], [-6.955, 0.797, 19.765], [-7.211, 6.134, 19.77]]}}, {"contact_face": "(111)", "contact_strains_percent": [2.0, -6.9], "area_angstrom2": 44.8, "formula": "Ga40Ni56O60", "electron_barrier_eV": 0.89, "hole_barrier_eV": 3.3, "interface_energy_J_per_m2": 1.76, "rough_electron_barriers_at_the_semiconductors_upper_and_lower_faces_from_the_field_in_its_middle_eV": null, "k_mesh": [4, 4, 1], "largest_force_eV_per_angstrom": 0.095, "relaxation_settled": true, "thickest_mixed_layer_angstrom": 0.0, "contact_atoms": 56, "contact_atoms_over_3.6_angstrom_from_the_semiconductors": 34, "structure_from_the_learned_potential": {"lattice_angstrom": [[-6.077, 0.0, 0.0], [1.519, -7.369, 0.0], [1.896, -0.11, 36.744]], "species": ["Ni", "Ni", "Ni", "Ni", "Ni", "Ni", "Ni", "Ni", "Ni", "Ni", "Ni", "Ni", "Ni", "Ni", "Ni", "Ni", "Ga", "Ga", "O", "O", "O", "O", "O", "O", "Ga", "Ga", "Ga", "Ga", "O", "O", "O", "O", "O", "O", "Ga", "Ga", "Ga", "Ga", "O", "O", "O", "O", "O", "O", "Ga", "Ga", "Ga", "Ga", "O", "O", "O", "O", "O", "O", "Ga", "Ga", "Ga", "Ga", "O", "O", "O", "O", "O", "O", "Ga", "Ga", "Ga", "Ga", "O", "O", "O", "O", "O", "O", "Ga", "Ga", "Ga", "Ga", "O", "O", "O", "O", "O", "O", "Ga", "Ga", "Ga", "Ga", "O", "O", "O", "O", "O", "O", "Ga", "Ga", "Ga", "Ga", "O", "O", "O", "O", "O", "O", "Ga", "Ga", "Ga", "Ga", "O", "O", "O", "O", "O", "O", "Ga", "Ga", "Ni", "Ni", "Ni", "Ni", "Ni", "Ni", "Ni", "Ni", "Ni", "Ni", "Ni", "Ni", "Ni", "Ni", "Ni", "Ni", "Ni", "Ni", "Ni", "Ni", "Ni", "Ni", "Ni", "Ni", "Ni", "Ni", "Ni", "Ni", "Ni", "Ni", "Ni", "Ni", "Ni", "Ni", "Ni", "Ni", "Ni", "Ni", "Ni", "Ni"], "cartesian_positions_angstrom": [[-4.526, -0.802, -15.869], [-4.016, -3.326, -15.819], [-0.22, -2.438, -15.414], [-3.54, -5.705, -15.701], [-0.658, -0.042, -15.398], [-1.911, -4.085, -15.045], [-1.404, -6.58, -15.032], [0.326, -4.896, -15.234], [-2.419, -1.59, -14.93], [-4.544, -2.115, -13.918], [-3.402, -7.007, -13.701], [0.274, -6.366, -13.39], [-0.2, -3.547, -13.24], [-2.551, -3.085, -13.098], [-4.173, -4.737, -13.249], [-1.785, -5.301, -13.057], [-0.066, -1.181, -12.364], [-3.114, -0.928, -12.351], [-1.518, -0.104, -11.75], [-4.657, -0.128, -11.647], [-0.044, -2.774, -11.361], [-2.99, -2.606, -11.279], [-4.502, -5.061, -11.337], [-1.54, -5.158, -11.22], [-4.546, -3.398, -10.3], [-0.012, -6.067, -10.284], [-3.067, -6.066, -10.285], [-1.526, -3.417, -10.213], [-1.53, -6.792, -9.309], [-4.584, -6.75, -9.304], [0.007, -4.338, -9.253], [-3.045, -4.322, -9.236], [-4.574, -1.882, -9.114], [-1.507, -1.872, -9.084], [-3.046, -1.052, -8.479], [0.002, -1.021, -8.468], [0.005, -4.481, -7.379], [-3.039, -4.476, -7.367], [-1.514, -3.602, -6.848], [-4.558, -3.595, -6.846], [-3.042, -1.174, -6.626], [0.004, -1.164, -6.622], [-3.04, -6.154, -6.649], [-0.001, -6.153, -6.648], [-1.52, -6.799, -5.604], [-4.559, -6.798, -5.598], [-1.519, -2.136, -5.572], [-4.558, -2.134, -5.568], [-1.52, -0.394, -4.583], [-4.556, -0.392, -4.581], [-3.038, -2.794, -4.569], [-0.001, -2.791, -4.565], [-1.519, -5.301, -4.38], [-4.558, -5.301, -4.378], [-3.038, -4.45, -3.778], [0.0, -4.45, -3.778], [-1.519, -0.53, -2.711], [-4.557, -0.53, -2.711], [-1.519, -7.039, -2.136], [-4.557, -7.039, -2.136], [-1.519, -2.188, -1.928], [-4.557, -2.188, -1.928], [-3.038, -4.59, -1.917], [0.0, -4.59, -1.917], [-3.038, -2.848, -0.912], [0.0, -2.848, -0.912], [-1.519, -5.558, -0.887], [-4.557, -5.558, -0.887], [-1.519, -3.815, 0.118], [-4.557, -3.815, 0.118], [-3.038, -6.217, 0.129], [0.0, -6.217, 0.129], [-3.038, -1.366, 0.337], [0.0, -1.366, 0.337], [-4.557, -0.506, 0.912], [-1.519, -0.506, 0.912], [-1.519, -3.956, 1.979], [-4.557, -3.956, 1.979], [-3.038, -3.096, 2.554], [0.0, -3.096, 2.554], [-1.519, -5.613, 2.762], [-4.557, -5.613, 2.762], [-4.557, -0.647, 2.774], [-1.519, -0.647, 2.774], [-3.038, -6.273, 3.778], [0.0, -6.273, 3.778], [-3.038, -1.614, 3.804], [0.0, -1.614, 3.804], [-1.522, -7.237, 4.813], [-4.551, -7.241, 4.826], [-4.557, -2.259, 4.848], [-1.519, -2.259, 4.851], [-3.034, -4.81, 5.066], [-0.005, -4.805, 5.048], [-4.56, -3.933, 5.579], [-1.518, -3.924, 5.609], [-1.521, -7.365, 6.656], [-6.065, -0.014, 6.673], [0.006, -6.544, 7.261], [-3.035, -6.541, 7.316], [-3.044, -1.63, 7.477], [-4.582, -4.082, 7.455], [-1.497, -4.092, 7.478], [-0.0, -1.647, 7.512], [-4.554, -2.3, 8.466], [0.024, -5.04, 8.409], [-3.042, -5.03, 8.489], [-1.531, -2.27, 8.531], [-3.071, -3.274, 9.379], [-4.568, -5.752, 9.551], [-0.054, -3.269, 9.537], [-1.521, -5.724, 9.579], [-1.584, -0.841, 9.865], [-4.644, -0.986, 10.028], [-3.094, 0.003, 10.631], [-0.097, -0.076, 10.74], [-0.892, -4.403, 10.88], [-5.333, -2.623, 11.307], [-3.042, -3.469, 11.188], [-4.722, -5.145, 11.378], [-2.529, -7.303, 12.905], [-1.796, -0.76, 12.633], [-0.781, -5.741, 12.66], [0.314, -1.531, 13.417], [-1.291, -3.143, 12.755], [1.361, -6.522, 13.368], [-3.555, -2.322, 13.077], [0.837, -4.034, 13.374], [-2.97, -4.868, 13.038], [0.37, -2.852, 15.49], [-1.237, -4.492, 14.724], [-0.148, -0.381, 15.513], [-1.768, -2.0, 14.757], [-3.474, -3.672, 15.105], [0.883, -5.315, 15.485], [-0.748, -6.952, 14.702], [-4.006, -1.182, 15.112], [-2.974, -6.134, 15.088], [-0.095, -1.666, 17.581], [-1.705, -3.298, 16.786], [0.92, -6.575, 17.599], [-2.224, -0.827, 16.804], [-3.943, -2.486, 17.175], [0.414, -4.126, 17.59], [-1.198, -5.754, 16.768], [-4.454, -0.012, 17.197], [-3.433, -4.941, 17.198], [-0.551, -0.495, 19.665], [-2.177, -2.122, 18.847], [0.456, -5.396, 19.676], [-1.164, -6.995, 18.866], [1.675, -1.296, 19.248], [-0.067, -2.921, 19.663], [-1.659, -4.578, 18.859], [2.685, -6.191, 19.32], [2.173, -3.764, 19.29]]}, "structure_relaxed_in_r2scan": {"lattice_angstrom": [[-6.077, 0.0, 0.0], [1.519, -7.369, 0.0], [1.817, -0.152, 37.035]], "species": ["Ni", "Ni", "Ni", "Ni", "Ni", "Ni", "Ni", "Ni", "Ni", "Ni", "Ni", "Ni", "Ni", "Ni", "Ni", "Ni", "Ga", "Ga", "O", "O", "O", "O", "O", "O", "Ga", "Ga", "Ga", "Ga", "O", "O", "O", "O", "O", "O", "Ga", "Ga", "Ga", "Ga", "O", "O", "O", "O", "O", "O", "Ga", "Ga", "Ga", "Ga", "O", "O", "O", "O", "O", "O", "Ga", "Ga", "Ga", "Ga", "O", "O", "O", "O", "O", "O", "Ga", "Ga", "Ga", "Ga", "O", "O", "O", "O", "O", "O", "Ga", "Ga", "Ga", "Ga", "O", "O", "O", "O", "O", "O", "Ga", "Ga", "Ga", "Ga", "O", "O", "O", "O", "O", "O", "Ga", "Ga", "Ga", "Ga", "O", "O", "O", "O", "O", "O", "Ga", "Ga", "Ga", "Ga", "O", "O", "O", "O", "O", "O", "Ga", "Ga", "Ni", "Ni", "Ni", "Ni", "Ni", "Ni", "Ni", "Ni", "Ni", "Ni", "Ni", "Ni", "Ni", "Ni", "Ni", "Ni", "Ni", "Ni", "Ni", "Ni", "Ni", "Ni", "Ni", "Ni", "Ni", "Ni", "Ni", "Ni", "Ni", "Ni", "Ni", "Ni", "Ni", "Ni", "Ni", "Ni", "Ni", "Ni", "Ni", "Ni"], "cartesian_positions_angstrom": [[-4.322, -0.635, -15.982], [-3.818, -3.16, -16.013], [-0.011, -2.301, -15.502], [-3.298, -5.601, -15.933], [-0.467, 0.124, -15.362], [-1.686, -3.96, -15.133], [-1.153, -6.451, -15.009], [0.514, -4.794, -15.43], [-2.222, -1.502, -15.063], [-4.347, -1.92, -14.03], [-3.219, -6.872, -13.795], [0.656, -5.888, -13.124], [0.022, -3.466, -13.341], [-2.306, -2.913, -13.129], [-3.824, -4.402, -13.948], [-1.655, -5.16, -13.074], [0.033, -1.137, -12.418], [-3.034, -0.87, -12.305], [-1.428, -0.037, -11.796], [-4.59, -0.049, -11.669], [0.023, -2.732, -11.348], [-2.944, -2.607, -11.268], [-4.613, -5.149, -11.273], [-1.541, -5.136, -11.199], [-4.519, -3.415, -10.352], [0.012, -6.06, -10.232], [-3.07, -6.055, -10.285], [-1.485, -3.411, -10.238], [-1.514, -6.814, -9.31], [-4.553, -6.778, -9.249], [-0.006, -4.327, -9.217], [-3.052, -4.326, -9.241], [-4.543, -1.918, -9.097], [-1.487, -1.899, -9.054], [-3.026, -1.071, -8.486], [0.034, -1.057, -8.473], [-0.006, -4.459, -7.367], [-3.051, -4.467, -7.385], [-1.533, -3.612, -6.802], [-4.561, -3.608, -6.799], [-3.039, -1.173, -6.612], [0.009, -1.17, -6.606], [-3.041, -6.128, -6.615], [0.0, -6.126, -6.606], [-1.521, -6.792, -5.609], [-4.557, -6.795, -5.604], [-1.522, -2.128, -5.568], [-4.56, -2.128, -5.563], [-1.521, -0.39, -4.573], [-4.552, -0.391, -4.572], [-3.04, -2.785, -4.548], [-0.005, -2.787, -4.547], [-1.519, -5.308, -4.355], [-4.557, -5.308, -4.355], [-3.038, -4.45, -3.778], [0.0, -4.45, -3.778], [-1.519, -0.53, -2.711], [-4.557, -0.53, -2.711], [-1.519, -7.039, -2.136], [-4.557, -7.039, -2.136], [-1.519, -2.188, -1.928], [-4.557, -2.188, -1.928], [-3.038, -4.59, -1.917], [0.0, -4.59, -1.917], [-3.038, -2.848, -0.912], [0.0, -2.848, -0.912], [-1.519, -5.558, -0.887], [-4.557, -5.558, -0.887], [-1.519, -3.815, 0.118], [-4.557, -3.815, 0.118], [-3.038, -6.217, 0.129], [0.0, -6.217, 0.129], [-3.038, -1.366, 0.337], [0.0, -1.366, 0.337], [-4.557, -0.506, 0.912], [-1.519, -0.506, 0.912], [-1.519, -3.956, 1.979], [-4.557, -3.956, 1.979], [-3.038, -3.096, 2.554], [0.0, -3.096, 2.554], [-1.519, -5.613, 2.762], [-4.557, -5.613, 2.762], [-4.557, -0.647, 2.774], [-1.519, -0.647, 2.774], [-3.038, -6.273, 3.778], [0.0, -6.273, 3.778], [-3.038, -1.614, 3.804], [0.0, -1.614, 3.804], [-1.522, -7.235, 4.812], [-4.553, -7.24, 4.815], [-4.558, -2.276, 4.818], [-1.52, -2.273, 4.822], [-3.038, -4.8, 5.032], [-0.003, -4.794, 5.016], [-4.56, -3.938, 5.586], [-1.52, -3.933, 5.6], [-1.523, -7.362, 6.672], [-6.069, -0.007, 6.676], [0.005, -6.525, 7.246], [-3.041, -6.53, 7.298], [-3.062, -1.64, 7.445], [-4.578, -4.091, 7.445], [-1.505, -4.09, 7.453], [0.0, -1.647, 7.478], [-4.565, -2.312, 8.468], [0.02, -5.03, 8.425], [-3.038, -5.029, 8.5], [-1.534, -2.282, 8.498], [-3.064, -3.273, 9.37], [-4.557, -5.729, 9.565], [-0.042, -3.277, 9.487], [-1.514, -5.716, 9.554], [-1.602, -0.826, 9.777], [-4.645, -1.001, 10.028], [-3.077, 0.008, 10.654], [-0.121, -0.042, 10.665], [-0.916, -4.371, 10.909], [-5.291, -2.545, 11.374], [-2.958, -3.277, 11.225], [-4.623, -5.054, 11.458], [-2.327, -7.193, 12.974], [-1.587, -0.638, 12.626], [-0.569, -5.621, 12.766], [0.479, -1.435, 13.553], [-1.155, -3.046, 12.813], [1.549, -6.415, 13.457], [-3.386, -2.2, 13.157], [1.008, -3.909, 13.504], [-2.806, -4.746, 13.051], [0.515, -2.745, 15.651], [-1.085, -4.384, 14.804], [0.015, -0.276, 15.663], [-1.616, -1.874, 14.825], [-3.329, -3.56, 15.196], [1.038, -5.213, 15.613], [-0.585, -6.86, 14.777], [-3.85, -1.076, 15.229], [-2.816, -6.031, 15.166], [0.048, -1.562, 17.766], [-1.563, -3.185, 16.874], [1.066, -6.483, 17.77], [-2.069, -0.72, 16.888], [-3.799, -2.375, 17.317], [0.555, -4.033, 17.748], [-1.047, -5.65, 16.849], [-4.303, 0.093, 17.329], [-3.291, -4.838, 17.306], [-0.41, -0.38, 19.892], [-2.045, -1.999, 18.976], [0.591, -5.32, 19.856], [-1.021, -6.911, 18.969], [1.802, -1.184, 19.448], [0.072, -2.836, 19.834], [-1.53, -4.474, 18.948], [2.824, -6.112, 19.464], [2.302, -3.659, 19.432]]}}, {"contact_face": "(111)", "contact_strains_percent": [2.0, -6.9], "area_angstrom2": 44.8, "formula": "Ga40Ni54O60", "electron_barrier_eV": 0.85, "hole_barrier_eV": 3.33, "interface_energy_J_per_m2": 1.92, "rough_electron_barriers_at_the_semiconductors_upper_and_lower_faces_from_the_field_in_its_middle_eV": null, "k_mesh": [4, 4, 1], "largest_force_eV_per_angstrom": 0.123, "relaxation_settled": true, "thickest_mixed_layer_angstrom": 0.1, "contact_atoms": 54, "contact_atoms_over_3.6_angstrom_from_the_semiconductors": 33, "structure_from_the_learned_potential": {"lattice_angstrom": [[-6.077, 0.0, 0.0], [1.519, -7.369, 0.0], [2.485, -2.905, 36.053]], "species": ["Ni", "Ni", "Ni", "Ni", "Ni", "Ni", "Ni", "Ni", "Ni", "Ni", "Ni", "Ni", "Ni", "Ga", "Ni", "Ga", "O", "O", "O", "O", "O", "O", "Ga", "Ga", "Ga", "Ga", "O", "O", "O", "O", "O", "O", "Ga", "Ga", "Ga", "Ga", "O", "O", "O", "O", "O", "O", "Ga", "Ga", "Ga", "Ga", "O", "O", "O", "O", "O", "O", "Ga", "Ga", "Ga", "Ga", "O", "O", "O", "O", "O", "O", "Ga", "Ga", "Ga", "Ga", "O", "O", "O", "O", "O", "O", "Ga", "Ga", "Ga", "Ga", "O", "O", "O", "O", "O", "O", "Ga", "Ga", "Ga", "Ga", "O", "O", "O", "O", "O", "O", "Ga", "Ga", "Ga", "Ga", "O", "O", "O", "O", "O", "O", "Ga", "Ga", "Ga", "Ga", "O", "O", "O", "O", "O", "O", "Ga", "Ga", "Ni", "Ni", "Ni", "Ni", "Ni", "Ni", "Ni", "Ni", "Ni", "Ni", "Ni", "Ni", "Ni", "Ni", "Ni", "Ni", "Ni", "Ni", "Ni", "Ni", "Ni", "Ni", "Ni", "Ni", "Ni", "Ni", "Ni", "Ni", "Ni", "Ni", "Ni", "Ni", "Ni", "Ni", "Ni", "Ni", "Ni", "Ni", "Ni", "Ni"], "cartesian_positions_angstrom": [[0.196, -1.226, -15.02], [-3.126, -4.551, -14.976], [1.227, -6.193, -15.02], [0.739, -3.732, -14.99], [-2.647, -6.985, -14.947], [-3.67, -2.025, -14.906], [-1.435, -2.873, -14.873], [-0.928, -5.351, -14.88], [-1.985, -0.425, -14.78], [-5.208, -2.35, -13.087], [-2.928, -3.281, -13.042], [-4.58, -4.955, -13.062], [-2.262, -5.842, -12.964], [-0.047, -0.073, -12.923], [-0.684, -4.077, -12.824], [-2.96, -0.971, -12.463], [-2.963, -7.307, -11.825], [-1.464, -0.128, -11.694], [0.028, -2.828, -11.461], [-1.456, -5.088, -11.35], [-2.998, -2.611, -11.258], [-4.528, -5.145, -11.2], [0.006, -6.12, -10.319], [-4.565, -3.398, -10.277], [-1.506, -3.366, -10.228], [-3.074, -6.093, -10.21], [-1.526, -6.775, -9.331], [-0.023, -4.329, -9.264], [-3.011, -4.332, -9.248], [-4.575, -6.762, -9.24], [-4.57, -1.868, -9.122], [-1.508, -1.869, -9.069], [-3.045, -1.042, -8.483], [0.004, -1.04, -8.449], [-0.001, -4.484, -7.392], [-3.035, -4.47, -7.368], [-4.562, -3.593, -6.864], [-1.513, -3.597, -6.843], [-3.044, -1.166, -6.633], [0.006, -1.17, -6.608], [-3.038, -6.15, -6.649], [-0.002, -6.152, -6.648], [-1.52, -6.797, -5.601], [-4.558, -6.795, -5.598], [-1.518, -2.135, -5.567], [-4.56, -2.135, -5.57], [-1.523, -0.392, -4.582], [-4.554, -0.39, -4.581], [-3.04, -2.794, -4.576], [0.001, -2.791, -4.563], [-1.52, -5.3, -4.379], [-4.557, -5.299, -4.382], [-3.038, -4.45, -3.778], [0.0, -4.45, -3.778], [-1.519, -0.53, -2.711], [-4.557, -0.53, -2.711], [-1.519, -7.039, -2.136], [-4.557, -7.039, -2.136], [-1.519, -2.188, -1.928], [-4.557, -2.188, -1.928], [-3.038, -4.59, -1.917], [0.0, -4.59, -1.917], [-3.038, -2.848, -0.912], [0.0, -2.848, -0.912], [-1.519, -5.558, -0.887], [-4.557, -5.558, -0.887], [-1.519, -3.815, 0.118], [-4.557, -3.815, 0.118], [-3.038, -6.217, 0.129], [0.0, -6.217, 0.129], [-3.038, -1.366, 0.337], [0.0, -1.366, 0.337], [-4.557, -0.506, 0.912], [-1.519, -0.506, 0.912], [-1.519, -3.956, 1.979], [-4.557, -3.956, 1.979], [-3.038, -3.096, 2.554], [0.0, -3.096, 2.554], [-1.519, -5.613, 2.762], [-4.557, -5.613, 2.762], [-4.557, -0.647, 2.774], [-1.519, -0.647, 2.774], [-3.038, -6.273, 3.778], [0.0, -6.273, 3.778], [-3.038, -1.614, 3.804], [0.0, -1.614, 3.804], [-1.513, -7.24, 4.834], [-4.558, -7.234, 4.81], [-4.556, -2.259, 4.851], [-1.519, -2.258, 4.852], [-3.046, -4.809, 5.053], [0.001, -4.815, 5.071], [-4.56, -3.925, 5.605], [-1.525, -3.935, 5.58], [0.01, 0.017, 6.648], [-1.503, -7.368, 6.682], [-3.03, -6.531, 7.276], [0.018, -6.54, 7.324], [-1.546, -4.07, 7.459], [-3.032, -1.64, 7.522], [0.025, -1.628, 7.446], [-4.542, -4.098, 7.476], [-1.48, -2.297, 8.409], [-3.038, -5.031, 8.437], [0.025, -5.024, 8.498], [-4.563, -2.264, 8.536], [-3.145, -3.318, 9.548], [-0.027, -3.258, 9.38], [-1.518, -5.764, 9.505], [-4.556, -5.696, 9.66], [-1.578, -0.973, 9.971], [-4.604, -0.827, 9.869], [-0.021, -0.011, 10.657], [-3.104, -0.017, 10.689], [-2.322, -2.495, 11.12], [-4.004, -4.336, 11.045], [-0.02, -3.294, 11.214], [-1.657, -4.97, 11.223], [1.165, -7.055, 12.947], [-4.252, -0.506, 12.889], [-2.051, -1.303, 13.056], [-3.781, -2.956, 12.975], [-1.016, -6.302, 12.996], [0.644, -4.644, 12.998], [-3.22, -5.448, 13.011], [0.142, -2.072, 13.11], [-1.544, -3.727, 13.12], [0.907, -3.266, 15.043], [1.426, -5.716, 15.028], [-2.973, -4.073, 15.038], [-1.277, -2.412, 15.112], [0.413, -0.77, 15.05], [-2.454, -6.54, 15.014], [-0.768, -4.907, 15.053], [-3.49, -1.613, 15.006], [-1.776, 0.026, 15.056], [-4.393, -4.373, 17.053], [-3.883, -6.82, 17.052], [-2.195, -5.194, 17.048], [-0.503, -3.556, 17.103], [-4.901, -1.913, 17.048], [-3.208, -0.276, 17.049], [0.004, -6.002, 17.093], [-2.706, -2.733, 17.047], [-1.006, -1.084, 17.106], [-3.626, -5.492, 19.062], [-4.636, -0.575, 19.057], [-1.422, -6.299, 19.086], [0.268, -4.664, 19.152], [-4.14, -3.037, 19.046], [-2.438, -1.404, 19.058], [0.775, -7.122, 19.121], [-1.934, -3.853, 19.073], [-0.234, -2.218, 19.138]]}, "structure_relaxed_in_r2scan": {"lattice_angstrom": [[-6.077, 0.0, 0.0], [1.519, -7.369, 0.0], [2.636, -2.781, 36.226]], "species": ["Ni", "Ni", "Ni", "Ni", "Ni", "Ni", "Ni", "Ni", "Ni", "Ni", "Ni", "Ni", "Ni", "Ga", "Ni", "Ga", "O", "O", "O", "O", "O", "O", "Ga", "Ga", "Ga", "Ga", "O", "O", "O", "O", "O", "O", "Ga", "Ga", "Ga", "Ga", "O", "O", "O", "O", "O", "O", "Ga", "Ga", "Ga", "Ga", "O", "O", "O", "O", "O", "O", "Ga", "Ga", "Ga", "Ga", "O", "O", "O", "O", "O", "O", "Ga", "Ga", "Ga", "Ga", "O", "O", "O", "O", "O", "O", "Ga", "Ga", "Ga", "Ga", "O", "O", "O", "O", "O", "O", "Ga", "Ga", "Ga", "Ga", "O", "O", "O", "O", "O", "O", "Ga", "Ga", "Ga", "Ga", "O", "O", "O", "O", "O", "O", "Ga", "Ga", "Ga", "Ga", "O", "O", "O", "O", "O", "O", "Ga", "Ga", "Ni", "Ni", "Ni", "Ni", "Ni", "Ni", "Ni", "Ni", "Ni", "Ni", "Ni", "Ni", "Ni", "Ni", "Ni", "Ni", "Ni", "Ni", "Ni", "Ni", "Ni", "Ni", "Ni", "Ni", "Ni", "Ni", "Ni", "Ni", "Ni", "Ni", "Ni", "Ni", "Ni", "Ni", "Ni", "Ni", "Ni", "Ni", "Ni", "Ni"], "cartesian_positions_angstrom": [[0.148, -1.268, -15.072], [-3.187, -4.59, -15.041], [1.182, -6.241, -15.049], [0.689, -3.781, -15.065], [-2.687, -7.025, -15.033], [-3.714, -2.07, -14.963], [-1.485, -2.928, -14.936], [-0.983, -5.384, -14.949], [-2.036, -0.467, -14.789], [-5.268, -2.43, -13.142], [-2.964, -3.256, -13.097], [-4.588, -4.955, -13.109], [-2.33, -5.834, -13.027], [-0.072, -0.122, -12.916], [-0.73, -4.114, -12.858], [-2.971, -0.958, -12.431], [-2.98, -7.317, -11.811], [-1.476, -0.123, -11.661], [0.019, -2.835, -11.412], [-1.491, -5.102, -11.291], [-3.014, -2.618, -11.262], [-4.542, -5.143, -11.207], [0.003, -6.1, -10.307], [-4.571, -3.4, -10.292], [-1.5, -3.368, -10.257], [-3.062, -6.078, -10.233], [-1.528, -6.78, -9.306], [-0.02, -4.329, -9.238], [-3.022, -4.324, -9.243], [-4.563, -6.764, -9.238], [-4.565, -1.892, -9.086], [-1.508, -1.893, -9.046], [-3.042, -1.051, -8.489], [0.006, -1.042, -8.469], [-0.002, -4.472, -7.391], [-3.038, -4.464, -7.388], [-4.56, -3.61, -6.82], [-1.518, -3.611, -6.809], [-3.04, -1.167, -6.619], [0.004, -1.166, -6.602], [-3.039, -6.128, -6.619], [-0.001, -6.132, -6.615], [-1.521, -6.792, -5.61], [-4.557, -6.791, -5.608], [-1.518, -2.13, -5.574], [-4.557, -2.132, -5.576], [-1.522, -0.391, -4.575], [-4.556, -0.392, -4.575], [-3.038, -2.787, -4.556], [0.002, -2.786, -4.552], [-1.519, -5.311, -4.354], [-4.557, -5.31, -4.354], [-3.038, -4.45, -3.778], [0.0, -4.45, -3.778], [-1.519, -0.53, -2.711], [-4.557, -0.53, -2.711], [-1.519, -7.039, -2.136], [-4.557, -7.039, -2.136], [-1.519, -2.188, -1.928], [-4.557, -2.188, -1.928], [-3.038, -4.59, -1.917], [0.0, -4.59, -1.917], [-3.038, -2.848, -0.912], [0.0, -2.848, -0.912], [-1.519, -5.558, -0.887], [-4.557, -5.558, -0.887], [-1.519, -3.815, 0.118], [-4.557, -3.815, 0.118], [-3.038, -6.217, 0.129], [0.0, -6.217, 0.129], [-3.038, -1.366, 0.337], [0.0, -1.366, 0.337], [-4.557, -0.506, 0.912], [-1.519, -0.506, 0.912], [-1.519, -3.956, 1.979], [-4.557, -3.956, 1.979], [-3.038, -3.096, 2.554], [0.0, -3.096, 2.554], [-1.519, -5.613, 2.762], [-4.557, -5.613, 2.762], [-4.557, -0.647, 2.774], [-1.519, -0.647, 2.774], [-3.038, -6.273, 3.778], [0.0, -6.273, 3.778], [-3.038, -1.614, 3.804], [0.0, -1.614, 3.804], [-1.515, -7.241, 4.822], [-4.559, -7.236, 4.805], [-4.558, -2.276, 4.817], [-1.52, -2.273, 4.818], [-3.044, -4.792, 5.017], [-0.002, -4.796, 5.027], [-4.56, -3.932, 5.607], [-1.524, -3.936, 5.59], [0.004, 0.019, 6.664], [-1.507, -7.363, 6.69], [-3.033, -6.514, 7.25], [0.011, -6.518, 7.297], [-1.541, -4.076, 7.448], [-3.034, -1.638, 7.496], [0.008, -1.626, 7.446], [-4.548, -4.104, 7.458], [-1.496, -2.311, 8.432], [-3.039, -5.032, 8.452], [0.023, -5.02, 8.515], [-4.566, -2.271, 8.532], [-3.129, -3.309, 9.493], [-0.008, -3.257, 9.391], [-1.514, -5.752, 9.499], [-4.555, -5.71, 9.621], [-1.588, -0.988, 9.964], [-4.603, -0.822, 9.841], [-0.025, -0.025, 10.682], [-3.109, -0.023, 10.694], [-2.363, -2.519, 11.167], [-4.023, -4.356, 11.057], [-0.043, -3.272, 11.263], [-1.655, -4.974, 11.268], [1.152, -7.006, 13.012], [-4.274, -0.466, 12.93], [-2.085, -1.258, 13.135], [-3.801, -2.936, 13.036], [-1.048, -6.258, 13.074], [0.619, -4.598, 13.065], [-3.238, -5.378, 13.077], [0.111, -2.025, 13.17], [-1.555, -3.678, 13.188], [0.91, -3.204, 15.117], [1.435, -5.655, 15.108], [-2.966, -4.008, 15.113], [-1.272, -2.346, 15.19], [0.422, -0.717, 15.121], [-2.451, -6.488, 15.087], [-0.762, -4.856, 15.136], [-3.484, -1.548, 15.076], [-1.765, 0.087, 15.151], [-4.353, -4.309, 17.137], [-3.844, -6.765, 17.149], [-2.157, -5.14, 17.129], [-0.468, -3.499, 17.188], [-4.861, -1.858, 17.132], [-3.168, -0.213, 17.141], [0.047, -5.938, 17.192], [-2.668, -2.674, 17.132], [-0.966, -1.024, 17.199], [-3.553, -5.417, 19.159], [-4.56, -0.523, 19.156], [-1.351, -6.234, 19.191], [0.343, -4.592, 19.258], [-4.067, -2.968, 19.152], [-2.36, -1.342, 19.157], [0.853, -7.058, 19.224], [-1.864, -3.792, 19.164], [-0.161, -2.162, 19.243]]}}], "notes_on_the_results": {"why_null": "Values of rough_electron_barriers_at_the_semiconductors_upper_and_lower_faces_from_the_field_in_its_middle_eV that aren't known to be sound are left out.", "notes": ["in cell 3 part of the thin contact has sheared or left its crystal's sites, and the interface energy includes what that gained", "the valence edge is the highest level on the k-mesh, without spin–orbit coupling, so the gap and the hole barrier may be a little over this method's converged values", "the learned potential has no spin; in r²SCAN the moments were started parallel, and some may have turned over; no other start was tried, though another order may lie lower, and the real crystal may be antiferromagnetic or nonmagnetic"]}, "run_times": ["structure search with the learned potential PET-MAD, 5 runs (153 to 228 atoms): 874 to 1,399 s each on 16 vCPUs (AMD EPYC).", "r²SCAN relaxation, 4 runs (154 to 228 atoms): 1,538 to 2,749 s each on 16 vCPUs (Intel Xeon).", "r²SCAN single point (228 atoms): 11,512 s on 60 vCPUs (Intel Xeon).", "r²SCAN single point (228 atoms): 670 s on 60 vCPUs (Intel Xeon).", "r²SCAN single point, 2 runs (154 to 156 atoms): 478 to 779 s each on 16 vCPUs (Intel Xeon).", "r²SCAN relaxation of the bulk contact, strained and unstrained, in the DFT code, 4 runs (1 atoms): 44 to 87 s each on 4 vCPUs (AMD EPYC, Intel Xeon)."]}